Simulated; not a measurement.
{"formula": "TlNi2S3", "space_group": "R-3m", "property": "relaxed structure and formation energy", "method": {"name": "r²SCAN", "program": "our DFT code", "known_error": "On compounds other than oxides and halides in our tests, it missed measured formation enthalpies by 0.06 eV per atom and volumes by 1.6% on average. Its competing phases and elements may have used any of our builds. Put on one zero, their energies agreed within 0.13 meV per atom in nine of ten, but about one magnetic run in fifty ended in another state."}, "notes": ["A learned potential took the relaxation's first steps, and DFT finished it. No distortion of lower symmetry was looked for, except any that an order of spins or orbitals brings, so the crystal may be unstable against one.", "The values with spin–orbit coupling rest on a further run, with no atom moved. All the others leave it out. In our tests on six compounds, our DFT code and VASP differed by 0.01 eV per atom on average in the coupling's effect on the formation energy.", "The hull is built from a list of measured and predicted phases of these elements, in the same method. Most of those were relaxed by a learned potential and then loosely by DFT, which in a few left the potential's cell as it was.", "In our tests the cohesive energies of 22 transition metals missed by 0.4 eV per atom on average, and a compound carries its elements' errors in proportion.", "Without spin–orbit coupling, which lowers free atoms of Tl, Pb, Bi and Po, the cohesive energy is too high.", "A label such as Ni1 counts that element's sites, in the structure's order."], "caution": "Some of these results are doubtful; see the notes after them.", "structure": {"cell": {"a": 6.621, "c": 18.527}, "sites": [["Tl", "6c", 0, 0, 0.2068], ["Ni", "3a", 0, 0, 0], ["Ni", "9e", 0.5, 0, 0], ["S", "18h", 0.1628, 0.8372, 0.606]], "relaxed_in": "r²SCAN", "before_relaxation": {"source": "a calculated one from the Alexandria database", "space_group": "R-3m", "cell": {"a": 6.692, "c": 18.74}, "sites": [["Tl", "6c", 0, 0, 0.2064], ["Ni", "3a", 0, 0, 0], ["Ni", "9e", 0.5, 0, 0], ["S", "18h", 0.1627, 0.8373, 0.6075]]}}, "values": {"formation_energy_eV_per_atom": -0.488, "energy_above_hull_meV_per_atom": 0, "cohesive_energy_eV_per_atom": 3.86, "band_gap_eV": 0.63, "gap_is_direct": false, "least_direct_gap_eV": 0.7, "density_g_per_cm3": 5.92, "volume_Å3_per_atom": 19.54, "magnetic_order": "none", "formation_energy_with_spin_orbit_eV_per_atom": -0.466, "band_gap_with_spin_orbit_eV": 0.62, "least_direct_gap_with_spin_orbit_eV": 0.7, "dimensions_of_bonding": 3, "is_polar": false, "nearest_neighbours_Å": {"Ni–S": 2.2, "Tl–Ni": 3.02}, "neighbours": {"Tl": "3 Ni at 3.02 Å and 3 S at 3.34 Å [6 more S at 3.53 Å]", "Ni1": "6 S at 2.26 Å [NiS₆ octahedron, angles 83 to 97°]", "Ni2": "4 S at 2.20 Å and 2 Tl at 3.02 Å [NiS₄ square, angles 85 to 95°]", "S": "3 Ni (2 at 2.20 and 1 at 2.26 Å) and 1 Tl at 3.34 Å"}, "shortest_distances_of_other_pairs_Å": {"Ni–Ni": 3.31}, "lowest_mixture_of_other_formulas": [{"formula": "Ni3S4", "space_group": "Fd-3m", "share_of_atoms": 0.583, "formation_energy_eV_per_atom": -0.484, "structure_is_from": "the Materials Project"}, {"formula": "Tl2Ni3S4", "space_group": "Fmmm", "share_of_atoms": 0.25, "formation_energy_eV_per_atom": -0.485, "structure_is_from": "OQMD"}, {"formula": "Tl2S", "space_group": "P3", "share_of_atoms": 0.167, "formation_energy_eV_per_atom": -0.436, "structure_is_from": "the Materials Project"}], "energy_above_that_mixture_meV_per_atom": -11}, "notes_on_the_results": {"notes": ["With a gap as narrow as this crystal's, r²SCAN can put the wrong valley lowest, as it does in Ge.", "Through its 3 S, Tl shares a face with 1 Ni, and corners with 6 Ni. Through its 6 S, Ni1 shares faces with 2 Tl, and edges with 6 Ni. Through its 4 S, Ni2 shares edges with 2 Ni, and corners with 4 Tl and 4 Ni (Ni–S–Ni 98°).", "The formation energy is relative to hcp Tl, ferromagnetic fcc Ni and orthorhombic S₈.", "Another structure of this formula, one built by analogy with a form of TlPt₂S₃, in space group P-3m1, lies 2 meV per atom below the crystal, which counts as a tie, and has nearly the same volume.", "No lower state came from starting with parallel spins.", "The band gap is indirect, from the zone-boundary point k = (0.5, 0, 0.5) to the zone-boundary point k = (0, 0.5, 1). The least direct gap lies at the zone-boundary point k = (0, 0.5, 1). Here k is in the reciprocal axes of the conventional cell.", "Without spin–orbit coupling, a narrow gap in r²SCAN of a compound of Sb, Te, Hg or Tl can be too wide as well as too narrow."]}, "run_times": {"relaxation_and_ground_state": ["The learned potential PET-OMat, first guess at the structure, which DFT may not use (12 atoms): 8 s on 4 vCPUs (AMD EPYC).", "Our DFT code, r²SCAN single point, 5 runs (12 atoms): from 7 s (4×4×4 k-mesh, light settings) to 16 s (50 k-points, spin-polarised) on 4 vCPUs (Intel Xeon), summing to 58 s.", "Our DFT code, r²SCAN relaxation (12 atoms, 108 k-points, 6 steps): 17 s on 4 vCPUs (Intel Xeon).", "Our DFT code, r²SCAN relaxation (12 atoms, 196 k-points, 2 steps): 7 s on 16 vCPUs (Intel Xeon).", "Our DFT code, r²SCAN single point with band energies, 3 runs (12 atoms, 100 k-points): from 11 s (bands at 15 k-points) to 26 s (bands at 67 k-points) on 4 vCPUs (Intel Xeon), summing to 59 s.", "Our DFT code, r²SCAN+SOC single point with band energies (12 atoms, 4×4×4 k-mesh, bands at 8 k-points): 8 s on 16 vCPUs (Intel Xeon).", "Together these used 13 vCPU-minutes."]}}